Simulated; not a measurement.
{"formula": "MgCdTe2", "space_group": "I-42d", "property": "point defect", "of": {"defect": "Te vacancy"}, "method": {"name": "DD-RSH-CAM supercell at one k-point, with the atoms held where r²SCAN+rVV10 left them after a search in PBEsol, and corrected for its size", "program": "VASP 6.6.1, with our DFT code for the band gap and the permittivities, and pydefect 0.10.1 for the correction", "known_error": "Seven anion vacancies' levels were 0.2 eV from measured ones on average."}, "notes": ["Charges from +2 to −2 were calculated, in a supercell of 48 atoms whose images lie 12.1 Å apart. There, at one mean-value k-point, away from Γ, VASP relaxed 14 defect structures with PBEsol, and then, with r²SCAN+rVV10, the best at each charge that the defect held. A relaxation stops, often at its first step in the second functional, once it is predicted to gain under 4 meV more in the first or 8 meV in the second, and that gain is counted. One that runs out of steps may have up to 50 meV left. The size correction (after Kumagai and Oba) uses a static permittivity of 8.6 to 8.7 by axis.", "Only the nearest neighbours are listed, so longer bonds may be left out.", "The remaining notes are on the crystal's structure and ground state.", "The gap in r²SCAN+rVV10 is typically 20 to 30% too narrow, by our tests.", "With spin–orbit coupling a gap in r²SCAN+rVV10 is usually too narrow, so it needn't be nearer the real one than the gap without."], "structure": {"cell": {"a": 6.471, "c": 12.977}, "sites": [["Mg", "4a", 0, 0, 0], ["Cd", "4b", 0, 0, 0.5], ["Te", "8d", 0.2441, 0.25, 0.125]], "relaxed_in": "r²SCAN+rVV10", "starting_structure": "a calculated one from the Materials Project"}, "values": {"host_band_gap_eV": 2.99, "stable_charges": [2, 0, -2], "further_charges_may_be_stable": true, "transition_levels": [{"charges": "+2/0", "above_valence_band_eV": 1.55, "below_conduction_band_eV": 1.44}, {"charges": "0/-2", "above_valence_band_eV": 2.56, "below_conduction_band_eV": 0.43}]}, "ground_state": {"method": "r²SCAN+rVV10", "program": "our DFT code", "energy_above_hull_meV_per_atom": 3, "magnetic_order": "none"}, "notes_on_the_results": {"notes": ["VASP then ran DD-RSH-CAM on five of the defect's structures and on the perfect cell, with the atoms held. Those are the states that were stable in r²SCAN or might become so, and the hybrid hasn't tested any other charge. The valence-band top is the perfect cell's highest level, moved by r²SCAN's step from its k-point to the true top, and the gap of 3.0 eV is DD-RSH-CAM's by our DFT code. These values leave out spin–orbit coupling, which narrows the ground state's gap by 0.26 eV. DD-RSH-CAM's share of exact exchange falls from 100% at short range to 17% at long range, which is the inverse of the crystal's electronic permittivity, and is half way between at 0.4 Å.", "As the Fermi level rises through the gap, the defect's charge goes from +2 to 0, then −2. (+2/0) lies 1.55 eV above the valence-band top and 1.44 eV below the conduction-band bottom. It takes more than one electron at once (negative U), and there the charge +1 lies 0.45 eV higher. (0/−2) lies 2.56 eV above the valence-band top and 0.43 eV below the conduction-band bottom. It takes more than one electron at once, but there the charge −1 lies 0.09 eV higher, so near that a negative U isn't shown.", "Counting from the valence-band top, the study from r²SCAN+rVV10's energies, in HSE06's gap of 2.5 eV, has (+2/0) at 1.09 eV; (0/−2) at 2.15 eV. That puts (+2/0) 1.36 eV and (0/−2) 0.30 eV below HSE06's conduction-band bottom.", "At a charge of +2, its 2 nearest Mg (at first 2.78 Å away) move about 0.7 Å outwards, and its 2 nearest Cd (at first 2.83 Å away) move about 0.7 Å outwards. At a charge of 0, its 2 nearest Mg (at first 2.78 Å away) move about 0.3 Å outwards, and its 2 nearest Cd (at first 2.83 Å away) move about 0.85 Å inwards. At a charge of −2, one Cd atom nearby moves 1.4 Å towards the site, and then has 1 Mg at 2.84 Å, 2 Te at 3.05 to 3.10 Å and 1 Cd at 3.45 Å, while one other Cd atom moves 1.4 Å towards the site."]}, "run_times": {"this_property": ["Our DFT code, r²SCAN DFPT permittivity and Born charges with their ground state (8 atoms, 75 k-points, further k-points of its own for the field's response): 31 s on 16 vCPUs (AMD EPYC).", "Our DFT code, RPA@r²SCAN dielectric matrix at one q-point with its ground state (8 atoms, 4 k-points, 1,134 empty bands, 150 eV screening cutoff): 51 s on 16 vCPUs (AMD EPYC).", "Our DFT code, DD-RSH-CAM single point (8 atoms, 32 k-points): 48 s on 16 vCPUs (AMD EPYC).", "Our DFT code, r²SCAN single point, 2 runs (8 atoms): 8 s (32 k-points) and 11 s (147 k-points) on 4 vCPUs (AMD EPYC).", "Our DFT code, r²SCAN single point with band energies, 3 runs (8 atoms): from 6 s (32 k-points, bands at 3 k-points) to 11 s (32 k-points, bands at 39 k-points) on 4 vCPUs (AMD EPYC), summing to 27 s.", "Our DFT code, HSE06 single point (8 atoms, 32 k-points): 25 s on 16 vCPUs (AMD EPYC).", "Our DFT code, r²SCAN DFPT Γ-point phonons, permittivity and Born charges with their ground state (8 atoms, 75 k-points, further k-points of its own for the field's response): 50 s on 16 vCPUs (AMD EPYC).", "pydefect, finite-size charge corrections, 18 runs: 1 to 3 s each on 4 vCPUs, summing to 39 s.", "Its runs, timed or not, include those on the perfect crystal, and the semilocal search for the defect's structures."]}}